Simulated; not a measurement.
{"formula": "HgB4O7", "space_group": "Pmn2_1", "property": "orbital make-up of the electronic states", "method": {"name": "r²SCAN, with Löwdin's projections of the states", "program": "our DFT code", "known_error": "In our tests on 61 crystals, our DFT code and VASP agreed within 0.05 eV on a centre and 1 point on a share nine times in ten, but another choice of orbitals often changes a share by 10 to 60% of itself, and typically moves a centre by 0.1 eV, or by 0.3 for an early metal's d and 0.7 for a metal's p."}, "notes": ["Our DFT code projects the states on free atoms' orbitals, made orthogonal by Löwdin's method, and our own script averages over energy, so counts and shares are approximate.", "A shell's centre is the mean energy of the middle 80% of its filled states, over all its element's atoms, and its marks are the means around their 10% and 90% points. Its count includes its share of the bonds, so a formally empty shell has one too.", "What a shell has below the lowest energy that is counted, as in the 2s bands of N, O and F, is left out, so its count can be short.", "Energies are from the valence-band top, and states are counted down to −12 eV, or −17 for Hg 5d. A shell may have gaps between its marks, so its centre is a mean and needn't be a level. Weight in a distant band can pull a mark far out, and the centre too.", "The shares of the highest filled and the lowest empty state are means over any states that are degenerate with them. Those within 0.3 eV can differ, since a flatter band nearby can outweigh that state.", "These states are calculated without spin–orbit coupling, which would split Hg 5d.", "The remaining notes are on the crystal's structure and ground state.", "The measured crystal that matches it was made under high pressure, and may be only metastable at normal pressure.", "A real form can lie above another if it is made at high pressure or temperature. DFT can also misrank two forms, as r²SCAN puts rutile above anatase, and hcp Co above bcc.", "The gap in r²SCAN is typically 20 to 30% too narrow, by our tests."], "caution": "Some of these results are doubtful; see the notes after them.", "values": {"filled_shells": {"Hg 5d": {"electrons_per_atom": 10.0, "centre_eV": -4.71, "lower_mark_eV": -5.5, "upper_mark_eV": -2.9}, "B 2p": {"electrons_per_atom": 1.1, "centre_eV": -6.0, "lower_mark_eV": -8.3, "upper_mark_eV": -2.8}, "O 2p": {"electrons_per_atom": 4.9, "centre_eV": -3.55, "lower_mark_eV": -8.1, "upper_mark_eV": -0.6}}, "shares_within_0.3_eV_of_the_valence_band_top_percent": {"O 2p": 93, "Hg 5d": 4, "B 2p": 1, "the rest": 2}, "shares_within_0.3_eV_of_the_conduction_band_bottom_percent": {"O 2p": 23, "B 2p": 2, "the rest": 75}, "shares_of_the_highest_filled_state_percent": {"O 2p": 97, "Hg 5d": 1, "the rest": 2}, "shares_of_the_lowest_empty_state_percent": {"O 2p": 19, "B 2p": 1, "the rest": 79}}, "structure": {"cell": {"a": 10.678, "b": 4.39, "c": 4.193}, "sites": [["Hg", "2a", 0, 0.1805, 0], ["B", "4b", 0.1204, 0.6734, 0.4933], ["B", "4b", 0.249, 0.8258, 0.9717], ["O", "2a", 0, 0.7742, 0.3846], ["O", "4b", 0.1343, 0.7287, 0.8321], ["O", "4b", 0.1398, 0.3535, 0.4192], ["O", "4b", 0.2227, 0.8646, 0.3283]], "relaxed_in": "r²SCAN", "starting_structure": "a measured one from the Crystallography Open Database"}, "ground_state": {"method": "r²SCAN", "program": "our DFT code", "energy_above_hull_meV_per_atom": 34, "magnetic_order": "none"}, "notes_on_the_results": {"notes": ["The rest of the states lies in shells that aren't named, such as most elements' outer s, or in no orbital, as between the atoms. At the conduction-band bottom it is so large that the named shells are a poor description. Most metals' empty p shells aren't projected on, so their neighbours' counts and shares take in part of that weight.", "The remaining notes are on the crystal's structure and ground state.", "The crystal lies 34 meV per atom above another structure of this formula, one from the Materials Project in space group Pbca."]}, "run_times": {"this_property": ["Our DFT code, r²SCAN single point with density of states (24 atoms, 108 k-points, 1,014-point k-mesh for the density of states): 50 s on 16 vCPUs (AMD EPYC)."]}}